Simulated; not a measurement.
{"formula": "MgCu2", "space_group": "Fd-3m", "property": "sound speeds, the Debye temperature, and rough estimates of the thermal conductivity", "method": {"name": "Christoffel's equation for sound, starting from the crystal as relaxed in PBE", "program": "dft", "run_in": "PBE", "by_quantity": ["Debye temperature, longitudinal speed of sound, transverse speed of sound: PBE, from the elastic constants"], "in_general": "The elastic constants, from strained cells in the ground state's own method, give the speeds and the Debye temperature. Cahill's model gives the conductivity of a glass, and Slack's formula a rough one for the crystal, with no scattering calculated and the anharmonicity guessed from Poisson's ratio. In our test on 51 measured crystals, with r²SCAN's elastic constants, Slack's was typically off by a factor of 2.6, either way. The ground state's own program gives the stresses. Our own scripts fit the elastic constants to them, and apply the published formulas.", "as_run": ["The strained cells have a Gaussian smearing of 0.1 eV, on a k-mesh whose supercell is about 100 Å across."]}, "structure": {"origin_choice": 2, "cell": {"a": 7.041}, "sites": [["Mg", "8a", 0.125, 0.125, 0.125], ["Cu", "16d", 0.5, 0.5, 0.5]], "relaxed_in": "PBE", "starting_structure": "a measured one from the Crystallography Open Database"}, "values": {"longitudinal_sound_speed_of_a_polycrystal_in_km/s": 5.0, "shear_sound_speed_of_a_polycrystal_in_km/s": 2.58, "Debye_mean_of_the_sound_speeds_in_km/s": 2.87, "highest_sound_speed_in_any_direction_in_km/s": 5.17, "lowest_sound_speed_in_any_direction_in_km/s": 2.25, "acoustic_impedance_of_a_polycrystal_in_MRayl": 28.8, "Debye_temperature_from_the_elastic_constants_in_K": 351, "least_lattice_thermal_conductivity_at_300_K_by_Cahill's_model_in_W/(m_K)": 0.86, "lattice_thermal_conductivity_at_300_K_by_Slack's_formula_in_W/(m_K)": null}, "notes_on_the_results": {"notes": ["Sound, from the elastic constants by the DFT code's PBE: in a polycrystal 5.00 km/s lengthwise and 2.58 in shear, from a bulk modulus of 92.9 GPa, a shear modulus of 38.2 GPa and a density of 5.76 g/cm³. Its acoustic impedance is 28.8 MRayl.", "The three waves' speeds in km/s are 4.78, 2.82 and 2.82 along a. Over all directions they range from 2.25 to 5.17.", "Debye temperature: 351 K, from a mean speed of 2.87 km/s, which is over the single crystal's directions and weights the slowest waves most.", "Cahill's model gives 0.86 W/(m K) at 300 K for the conductivity that its lattice would have as a glass, which is roughly the least that it could have.", "In PBE it is a metal, whose electrons carry and scatter heat, so Slack's estimate is left out.", "The strained cells have a Gaussian smearing of 0.1 eV, on a k-mesh whose supercell is about 100 Å across. A Gaussian smearing of 0.1 eV, as here, can hide a softness that comes from flat bands at the Fermi level, and this calculation tests neither that width nor its k-mesh."]}, "run_times": {"this_calculation": ["PBE relaxation in a fixed cell for the elastic constants, 2 runs (6 atoms, 21×21×21 k-mesh, 3 steps): 1.9 to 2.9 min each on 16 vCPUs (Intel Xeon)."]}}